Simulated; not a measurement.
{"formula": "CdGeAs2", "space_group": "I-42d", "property": "a calculation that gave no result", "of": "the electronic permittivity and Born charges in a chosen functional, on the same structure", "method": {"name": "the electrons' response, starting from the crystal as relaxed in r²SCAN+rVV10", "program": "our DFT code", "settings": {"functional": "pbesol"}, "in_general": "Perturbation theory in the chosen functional, with no U, gives the electrons' response to a uniform field, with local fields and exchange and correlation. The structure and magnetic order stay the ground state's, so a difference between functionals is the electrons' alone. Against about 20 crystals' measurements, the mean permittivity in PBEsol was typically 10% high, in r²SCAN 4% high and in HSE06 2% off, more at narrow gaps. Our DFT code, or in a repeat VASP, gives the permittivity and the Born charges, and our own scripts impose the crystal's symmetry and the charges' sum rule, and take square roots for the indices."}, "notes": ["Its times may leave out other runs that it had begun."], "structure": {"cell": {"a": 5.957, "c": 11.236}, "sites": [["Cd", "4a", 0, 0, 0], ["Ge", "4b", 0, 0, 0.5], ["As", "8d", 0.2784, 0.25, 0.125]], "relaxed_in": "r²SCAN+rVV10", "starting_structure": "a calculated one from the Materials Project"}, "notes_on_the_results": {"notes": ["It stopped with an error."]}, "run_times": {"this_calculation": ["Our DFT code, PBEsol single point (8 atoms, 200 k-points): 8 s on 4 vCPUs (AMD EPYC).", "Our DFT code, PBEsol DFPT permittivity and Born charges with their ground state, stopped by an error (8 atoms, 200 k-points): 13 s on 16 vCPUs (AMD EPYC).", "Together these used 4.0 vCPU-minutes."]}}